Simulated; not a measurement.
{"formula": "Sr3Fe3SbSi2O14", "space_group": "P321", "property": "relaxed structure and formation energy", "method": {"name": "r²SCAN+U (U = 2.5 eV on Fe)", "program": "dft", "known_error": "On oxides and halides with a U in our tests, it missed measured formation enthalpies by 0.03 eV per atom and volumes by 1% on average. Its competing phases and elements may have used any of our builds. Put on one zero, their energies agreed within 0.13 meV per atom in nine of ten, but about one magnetic run in fifty ended in another state."}, "notes": ["A learned potential took the relaxation's first steps, and DFT finished it. No distortion of lower symmetry was looked for, except any that an order of spins or orbitals brings, so the crystal may be unstable against one.", "The values with spin–orbit coupling rest on a further run, with no atom moved and the spins started along c. All the others leave it out.", "The hull is built from a list of measured and predicted phases of these elements, in the same method. Most of those were relaxed by a learned potential and then loosely by DFT, which in a few left the potential's cell as it was.", "The energies of the metals with a U, and of O₂, F₂ and Cl₂, each have a shift that is fitted to measured formation enthalpies.", "A label such as O1 counts that element's sites, in the structure's order.", "Our list of phases has no other structure of this formula, so none was compared.", "In our tests on oxides, the gap in r²SCAN with a U missed measured ones by 0.5 eV on average, and was about as often too wide as too narrow.", "r²SCAN+U can choose the wrong magnetic order, or give one to a crystal that really has none."], "caution": "Some of these results are doubtful; see the notes after them.", "structure": {"cell": {"a": 8.329, "c": 5.166}, "sites": [["Sr", "3e", 0.4324, 0, 0], ["Fe", "3f", 0.7515, 0, 0.5], ["Sb", "1a", 0, 0, 0], ["Si", "2d", "1/3", "2/3", 0.4628], ["O", "2d", "1/3", "2/3", 0.7726], ["O", "6g", 0.0888, 0.2201, 0.7731], ["O", "6g", 0.168, 0.6932, 0.3315]], "relaxed_in": "r²SCAN+U (U = 2.5 eV on Fe)", "before_relaxation": {"source": "a calculated one from the Materials Cloud three-dimensional crystals database, as copied in the data set Massive Atomic Diversity", "space_group": "P321", "cell": {"a": 8.306, "c": 5.153}, "sites": [["Sr", "3e", 0.4332, 0, 0], ["Fe", "3f", 0.7511, 0, 0.5], ["Sb", "1a", 0, 0, 0], ["Si", "2d", "1/3", "2/3", 0.4637], ["O", "2d", "1/3", "2/3", 0.7761], ["O", "6g", 0.0907, 0.2234, 0.7726], ["O", "6g", 0.1666, 0.6925, 0.3287]]}}, "values": {"formation_energy_eV_per_atom": -2.598, "energy_above_hull_meV_per_atom": 0, "band_gap_eV": 2.98, "gap_is_direct": false, "least_direct_gap_eV": 3.21, "density_g_per_cm3": 4.45, "volume_Å3_per_atom": 13.49, "magnetic_order": "ferrimagnetic", "kind_of_order_is_decided_in_this_method": false, "net_moment_μB_per_formula_unit": 5.0, "formation_energy_with_spin_orbit_eV_per_atom": -2.596, "band_gap_with_spin_orbit_eV": 2.98, "dimensions_of_bonding": 3, "is_polar": false, "nearest_neighbours_Å": {"Si–O": 1.6, "Fe–O": 1.87, "Sb–O": 1.98, "Sr–O": 2.52}, "neighbours": {"Sr": "8 O at 2.52 to 2.95 Å", "Fe": "4 O (2 at 1.87 and 2 at 1.90 Å) [FeO₄ tetrahedron, angles 103 to 130°]", "Sb": "6 O at 1.98 Å [SbO₆ octahedron, angles 85 to 99°]", "Si": "4 O (1 at 1.60 and 3 at 1.65 Å) [SiO₄ tetrahedron, angles 104 to 114°]", "O1": "1 Si at 1.60 Å and 3 Sr at 2.73 Å", "O2": "1 Fe at 1.87 Å, 1 Sb at 1.98 Å (Fe–O–Sb 118°) and 1 Sr at 2.52 Å", "O3": "1 Si at 1.65 Å, 1 Fe at 1.90 Å (Si–O–Fe 128°) and 2 Sr at 2.56 and 2.95 Å"}, "shortest_distances_of_other_pairs_Å": {"Fe–Si": 3.19, "Fe–Sb": 3.31, "Sr–Si": 3.44, "Fe–Fe": 3.59, "Sr–Sb": 3.6, "Sr–Fe": 3.71}, "lowest_mixture_of_other_formulas": [{"formula": "SrSiO3", "space_group": "C2/c", "share_of_atoms": 0.435, "formation_energy_eV_per_atom": -3.359, "structure_is_from": "the Materials Project"}, {"formula": "Fe2O3", "space_group": "R-3c", "share_of_atoms": 0.326, "formation_energy_eV_per_atom": -1.703, "structure_is_from": "the Materials Project"}, {"formula": "Sr2Sb2O7", "space_group": "Imma", "share_of_atoms": 0.239, "formation_energy_eV_per_atom": -2.429, "structure_is_from": "the Materials Project"}], "energy_above_that_mixture_meV_per_atom": -2}, "notes_on_the_results": {"notes": ["Through its 8 O, Sr shares edges with 4 Sr, 1 Sb and 2 Si, and corners with 6 Fe and 2 Si. Through its 4 O, Fe shares corners with 6 Sr, 2 Sb and 2 Si. Through its 6 O, Sb shares edges with 3 Sr, and corners with 6 Fe. Through its 4 O, Si shares edges with 3 Sr, and corners with 3 Sr and 3 Fe.", "The formation energy is relative to fcc Sr (ferromagnetic in r²SCAN, unlike the real metal; the moments lower that metal by about 8 meV per Sr atom), Fe's fitted energy, rhombohedral Sb, diamond Si and O₂'s fitted energy.", "The magnetic order is undecided, since most of the net moment is that of Fe spins, alone or in chains or layers, on which the other spins' couplings largely cancel, and no order was obtained that differs only in that these alternate.", "A non-collinear magnetic order, of which none was calculated, is likely to be lower.", "Occupations of the d shells' natural orbitals, out of 1 for each spin, with U = 2.5 eV on Fe: Fe, majority 1.00 × 2, 0.99 × 3 and minority 0.23, 0.20, 0.18, 0.11, 0.09.", "The band gap runs from the top of the valence bands at L in the majority spin to the bottom of the conduction bands at M in the other. The least direct gap within one spin lies at L."]}, "run_times": {"relaxation_and_ground_state": ["The learned potential PET-OMat, first guess at the structure, which DFT may not use (23 atoms): 14 s on 4 vCPUs (AMD EPYC).", "r²SCAN+U single point, 7 runs (23 atoms): from 13 s (36 k-points, light settings) to 30 s (36 k-points, spin-polarised) on 4 vCPUs (AMD EPYC), summing to 3.0 min.", "r²SCAN+U single point, 10 runs (spin-polarised): from 11 s (46 atoms, 18 k-points, light settings) to 2.2 min (46 atoms, 144 k-points) on 16 vCPUs (AMD EPYC), summing to 6.3 min.", "r²SCAN+U relaxation (23 atoms, 36 k-points, spin-polarised, 5 steps): 12 s on 16 vCPUs (AMD EPYC).", "r²SCAN+U single point with band energies, 2 runs (23 atoms, 288 k-points, spin-polarised): 79 s (bands at 41 k-points) and 2.0 min (bands at 101 k-points) on 16 vCPUs (AMD EPYC).", "r²SCAN+U single point with band energies (23 atoms, 36 k-points, bands at 15 k-points, spin-polarised): 43 s on 4 vCPUs (Intel Xeon 6975P-C).", "r²SCAN+U+SOC single point with band energies (23 atoms, 36 k-points, bands at 15 k-points): 2.8 min on 16 vCPUs (AMD EPYC).", "Together these used 3.6 vCPU-hours."]}}